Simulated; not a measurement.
{"material": "amorphous La₀.₆Be₀.₄O₁.₃ on GaSb", "family": "amorphous insulators on silicon, germanium and other cubic channels", "design": {"channel": "GaSb", "host": "La", "guest": "Be", "share": 0.4, "nitrogen": 0}, "what": "one periodic stack of amorphous La₀.₆Be₀.₄O₁.₃ and GaSb(001), with two interfaces", "formula": "Be28Ga48La42O103Sb40", "method": "A stack is periodic, with two abrupt interfaces on GaSb(001), and has no native oxide, interlayer, hydrogen or fixed charge. Both of the channel's faces end in Ga. The insulator has just enough extra anions to take the electrons of the faces' cut bonds. The insulator was melted and quenched between the faces by the learned potential PET-MAD, with every mass set to 25 u, under restraints that keep the channel whole, its back bonds free of anions, the anions apart and the film unpolarised. Then r²SCAN relaxed it for up to about eight steps at one k-point, with the channel's inner planes held, and lined up the two sides by the potentials at their atoms. The insulator's edges are medians over 6 cells of the glass alone, which PET-MAD quenched and r²SCAN relaxed. They are from PBE0 with 1/ε∞ of exact exchange, in one snapshot of PET-MAD's zero-point and 300 K vibrations. The channel's edges are HSE06's at r²SCAN's lattice, with the valence edge raised as spin–orbit coupling raises r²SCAN's. The code is our DFT code, but for the channel's lattice and spin–orbit shift and the glass's ε∞, which are VASP's.", "check_against_measurements": {"summary": "This method failed its check, against internal photoemission from one group on 12 channels and photoemission from seven groups on silicon. Between channels, a change in the insulator's conduction edge over the channel's valence edge was 0.68 eV off (root mean square), where 0.5 was allowed and predicting no change gives 0.70. A change of insulator was 0.69 eV off for electrons, against 0.64, and 0.87 for holes, against 0.92. Without silica, both were about twice as far off as predicting no change. Against internal photoemission, the conduction edges of insulators other than silica lay 0.5 eV too low on silicon, on average, and 0.5 eV too high on germanium. Barriers for holes were 0.7 eV too high on average, and Al₂O₃'s and HfO₂'s on silicon 0.9 to 2.3 eV too high. Nine of the alloy channels weren't compared, SiGe among them. The channel's gap, which the barrier for electrons subtracts, is unchecked, as are the density, the permittivity and the bonds.", "properties": {}}, "caveats": ["The potential feels no long-range field, and it sets where the ions near the interface end up, and so the interface's dipole. Melting eight pairs again in r²SCAN moved their mean barriers by up to 0.7 eV, and the standard errors leave that out.", "A stack has a gap if r²SCAN gives it over 0.3 eV at its one k-point. The others are averaged in, and the mean is unsound if they are the majority.", "By our own rule, a cell is partly crystallised if its cations' strongest Bragg peak is over half a perfect crystal's. Glassy ones have 0.15 to 0.4 of it, and some lie between.", "The hybrid's gaps of these glasses can miss those of real films by about 2 eV either way. Silica's is 9.9 eV against a measured 8.9 (Afanas'ev and Stesmans, 2000)."], "this_stack": {"electron_barrier_ev": 2.491, "hole_barrier_ev": 2.738, "r2scan_gap_at_one_k_point_ev": 1.188}, "mean_of_all_stacks": {"electron_barrier_ev": 2.536, "hole_barrier_ev": 2.693, "percent_with_a_gap": 80.0}, "partly_crystallised": false, "strongest_bragg_peak_of_the_cations": 0.134, "mean_atom_of_the_channel_faces": {"bonds_to_insulator_anions": 2.0, "bonds_to_insulator_cations": 0.0, "bonds_along_the_face": 0.0, "share_with_under_four_bonds": 0.0}, "largest_force_left_ev_angstrom": 0.201, "quench_ps": 14.7, "structure_from_learned_potential": {"lattice_angstrom": [[12.272, 0.0, 0.0], [0.0, 12.272, 0.0], [0.0, 0.0, 33.545]], "sites_fractional": [["Ga", 0.0304, 0.0082, 0.4591], ["Ga", 0.2118, 0.2253, 0.4545], ["Ga", 0.99, 0.4859, 0.4572], ["Ga", 0.2869, 0.7771, 0.4595], ["Ga", 0.4879, 0.9842, 0.4522], ["Ga", 0.7756, 0.3057, 0.465], ["Ga", 0.5252, 0.5193, 0.4454], ["Ga", 0.7242, 0.7354, 0.4527], ["Sb", 0.1199, 0.3746, 0.4095], ["Sb", 0.3696, 0.1266, 0.4118], ["Sb", 0.136, 0.8739, 0.4116], ["Sb", 0.372, 0.6289, 0.4097], ["Sb", 0.6373, 0.3724, 0.409], ["Sb", 0.8708, 0.1266, 0.4215], ["Sb", 0.6264, 0.8783, 0.4073], ["Sb", 0.8798, 0.6301, 0.4136], ["Ga", 0.9921, 0.2436, 0.3676], ["Ga", 0.2523, 0.0014, 0.3646], ["Ga", 0.0041, 0.7523, 0.3665], ["Ga", 0.2487, 0.4999, 0.3653], ["Ga", 0.4997, 0.2477, 0.3662], ["Ga", 0.7565, 0.0081, 0.3671], ["Ga", 0.4991, 0.7507, 0.3644], ["Ga", 0.7566, 0.5052, 0.3652], ["Sb", 0.125, 0.125, 0.3201], ["Sb", 0.375, 0.375, 0.3201], ["Sb", 0.125, 0.625, 0.3201], ["Sb", 0.375, 0.875, 0.3201], ["Sb", 0.625, 0.125, 0.3201], ["Sb", 0.875, 0.375, 0.3201], ["Sb", 0.625, 0.625, 0.3201], ["Sb", 0.875, 0.875, 0.3201], ["Ga", 0.0, 0.0, 0.2744], ["Ga", 0.25, 0.25, 0.2744], ["Ga", 0.0, 0.5, 0.2744], ["Ga", 0.25, 0.75, 0.2744], ["Ga", 0.5, 0.0, 0.2744], ["Ga", 0.75, 0.25, 0.2744], ["Ga", 0.5, 0.5, 0.2744], ["Ga", 0.75, 0.75, 0.2744], ["Sb", 0.125, 0.375, 0.2286], ["Sb", 0.375, 0.125, 0.2286], ["Sb", 0.125, 0.875, 0.2286], ["Sb", 0.375, 0.625, 0.2286], ["Sb", 0.625, 0.375, 0.2286], ["Sb", 0.875, 0.125, 0.2286], ["Sb", 0.625, 0.875, 0.2286], ["Sb", 0.875, 0.625, 0.2286], ["Ga", 0.0, 0.25, 0.1829], ["Ga", 0.25, 0.0, 0.1829], ["Ga", 0.0, 0.75, 0.1829], ["Ga", 0.25, 0.5, 0.1829], ["Ga", 0.5, 0.25, 0.1829], ["Ga", 0.75, 0.0, 0.1829], ["Ga", 0.5, 0.75, 0.1829], ["Ga", 0.75, 0.5, 0.1829], ["Sb", 0.125, 0.125, 0.1372], ["Sb", 0.375, 0.375, 0.1372], ["Sb", 0.125, 0.625, 0.1372], ["Sb", 0.375, 0.875, 0.1372], ["Sb", 0.625, 0.125, 0.1372], ["Sb", 0.875, 0.375, 0.1372], ["Sb", 0.625, 0.625, 0.1372], ["Sb", 0.875, 0.875, 0.1372], ["Ga", 0.0027, 0.9947, 0.0919], ["Ga", 0.2584, 0.2418, 0.091], ["Ga", 0.0044, 0.4966, 0.0948], ["Ga", 0.2581, 0.7434, 0.0915], ["Ga", 0.4999, 0.0004, 0.0884], ["Ga", 0.7447, 0.255, 0.094], ["Ga", 0.5018, 0.4989, 0.089], ["Ga", 0.7487, 0.7504, 0.0907], ["Sb", 0.1334, 0.377, 0.0508], ["Sb", 0.389, 0.135, 0.0383], ["Sb", 0.137, 0.8709, 0.0461], ["Sb", 0.3778, 0.6236, 0.0402], ["Sb", 0.6416, 0.3823, 0.043], ["Sb", 0.8588, 0.1165, 0.052], ["Sb", 0.6215, 0.8679, 0.0401], ["Sb", 0.8898, 0.6257, 0.0501], ["Ga", 0.9739, 0.2689, 0.0185], ["Ga", 0.2793, 0.9768, 0.9986], ["Ga", 0.0453, 0.7061, 0.0042], ["Ga", 0.2353, 0.5059, 0.9982], ["Ga", 0.5663, 0.2324, 0.994], ["Ga", 0.7246, 0.0206, 0.9979], ["Ga", 0.4684, 0.7746, 0.9913], ["Ga", 0.8052, 0.4845, 0.0013], ["O", 0.1757, 0.5074, 0.8634], ["O", 0.5289, 0.0842, 0.7715], ["Be", 0.7904, 0.7312, 0.5902], ["Be", 0.3261, 0.7885, 0.8052], ["O", 0.6117, 0.8872, 0.6763], ["La", 0.9766, 0.4195, 0.6911], ["O", 0.7407, 0.9502, 0.5574], ["La", 0.4316, 0.3953, 0.9099], ["O", 0.1263, 0.5984, 0.9787], ["O", 0.6378, 0.0937, 0.7052], ["O", 0.8027, 0.42, 0.657], ["O", 0.8953, 0.3852, 0.4811], ["La", 0.3945, 0.1725, 0.5334], ["La", 0.9142, 0.2824, 0.9239], ["O", 0.0285, 0.1865, 0.9764], ["O", 0.5763, 0.2954, 0.8688], ["O", 0.2357, 0.7255, 0.5074], ["La", 0.4741, 0.2621, 0.803], ["Be", 0.0091, 0.7947, 0.9213], ["Be", 0.3247, 0.2046, 0.8738], ["O", 0.7417, 0.1945, 0.9044], ["La", 0.537, 0.9204, 0.8134], ["La", 0.7417, 0.5889, 0.697], ["La", 0.9395, 0.8501, 0.7272], ["O", 0.4753, 0.4761, 0.7966], ["O", 0.1166, 0.7019, 0.578], ["O", 0.9739, 0.4683, 0.6136], ["La", 0.2832, 0.8696, 0.9037], ["O", 0.9424, 0.3696, 0.8598], ["O", 0.4061, 0.5882, 0.5613], ["O", 0.0268, 0.9262, 0.5061], ["La", 0.9895, 0.3766, 0.5475], ["O", 0.4263, 0.0968, 0.6982], ["Be", 0.5892, 0.8523, 0.7238], ["O", 0.4631, 0.8281, 0.5499], ["Be", 0.4748, 0.7171, 0.7583], ["O", 0.3606, 0.8677, 0.9741], ["Be", 0.3099, 0.1063, 0.7194], ["La", 0.5608, 0.9107, 0.604], ["La", 0.3021, 0.7347, 0.5811], ["Be", 0.7325, 0.5232, 0.919], ["O", 0.6729, 0.8963, 0.757], ["O", 0.6194, 0.6282, 0.463], ["La", 0.071, 0.8, 0.8394], ["O", 0.6662, 0.4134, 0.7204], ["O", 0.3212, 0.9922, 0.5345], ["O", 0.5872, 0.6091, 0.6471], ["O", 0.9701, 0.6446, 0.857], ["O", 0.4019, 0.871, 0.475], ["O", 0.3749, 0.2089, 0.9183], ["La", 0.5401, 0.1108, 0.8991], ["O", 0.7112, 0.7289, 0.8098], ["La", 0.6027, 0.5953, 0.8289], ["O", 0.1996, 0.0159, 0.9532], ["La", 0.7709, 0.3104, 0.8392], ["O", 0.7384, 0.4062, 0.905], ["O", 0.6708, 0.8813, 0.9044], ["O", 0.4541, 0.402, 0.7246], ["O", 0.8766, 0.7737, 0.5631], ["O", 0.3305, 0.5992, 0.6404], ["O", 0.7368, 0.4746, 0.7948], ["O", 0.1208, 0.7575, 0.9085], ["Be", 0.5178, 0.4226, 0.5303], ["O", 0.6504, 0.0479, 0.8425], ["O", 0.4455, 0.35, 0.5572], ["O", 0.2306, 0.1673, 0.6828], ["O", 0.7965, 0.6622, 0.6286], ["La", 0.7452, 0.2416, 0.6745], ["Be", 0.7862, 0.8441, 0.5386], ["La", 0.2076, 0.2378, 0.951], ["La", 0.3185, 0.5636, 0.8282], ["O", 0.968, 0.7771, 0.9642], ["O", 0.2151, 0.4715, 0.7741], ["O", 0.8102, 0.7214, 0.7415], ["O", 0.2731, 0.2879, 0.4987], ["La", 0.2458, 0.0669, 0.8059], ["Be", 0.4514, 0.5027, 0.7523], ["O", 0.1215, 0.1211, 0.4767], ["O", 0.1023, 0.7735, 0.6824], ["O", 0.7989, 0.5659, 0.955], ["Be", 0.109, 0.0748, 0.8824], ["O", 0.1521, 0.9673, 0.8636], ["O", 0.297, 0.4163, 0.961], ["O", 0.9966, 0.0911, 0.9036], ["O", 0.0693, 0.152, 0.8011], ["Be", 0.6753, 0.0003, 0.677], ["Be", 0.2627, 0.4982, 0.6519], ["O", 0.9805, 0.2233, 0.6582], ["O", 0.5388, 0.0986, 0.5862], ["O", 0.3977, 0.1257, 0.8463], ["O", 0.3191, 0.381, 0.645], ["La", 0.0409, 0.7334, 0.519], ["O", 0.3147, 0.1935, 0.7588], ["La", 0.0605, 0.5541, 0.9085], ["Be", 0.6708, 0.6618, 0.6213], ["Be", 0.7131, 0.3885, 0.5475], ["La", 0.4473, 0.7169, 0.6789], ["La", 0.0053, 0.0013, 0.9653], ["O", 0.6602, 0.74, 0.5857], ["O", 0.7322, 0.7824, 0.5041], ["La", 0.7318, 0.0893, 0.771], ["O", 0.8469, 0.2106, 0.7288], ["O", 0.4606, 0.5819, 0.8859], ["O", 0.4542, 0.7228, 0.805], ["Be", 0.9595, 0.0944, 0.8038], ["O", 0.4671, 0.4756, 0.4933], ["O", 0.3514, 0.915, 0.8014], ["O", 0.2605, 0.9878, 0.7326], ["La", 0.2744, 0.4714, 0.5207], ["O", 0.5562, 0.3224, 0.6595], ["Be", 0.1006, 0.4314, 0.763], ["La", 0.9405, 0.0594, 0.6237], ["O", 0.8178, 0.9726, 0.9589], ["O", 0.6616, 0.2772, 0.7824], ["O", 0.17, 0.4034, 0.5686], ["La", 0.0271, 0.1472, 0.7257], ["La", 0.4255, 0.1867, 0.6403], ["O", 0.6651, 0.6191, 0.9004], ["La", 0.1423, 0.0458, 0.5459], ["O", 0.0911, 0.3254, 0.7388], ["O", 0.6121, 0.0983, 0.9759], ["Be", 0.3983, 0.9033, 0.5209], ["O", 0.5284, 0.7466, 0.9396], ["O", 0.0305, 0.191, 0.573], ["La", 0.121, 0.3277, 0.8451], ["La", 0.8852, 0.6097, 0.7978], ["O", 0.4655, 0.9174, 0.8895], ["Be", 0.5565, 0.379, 0.701], ["La", 0.6755, 0.1054, 0.5362], ["Be", 0.5526, 0.8522, 0.911], ["La", 0.154, 0.275, 0.6204], ["La", 0.1531, 0.6479, 0.7334], ["O", 0.809, 0.385, 0.576], ["O", 0.5712, 0.3032, 0.9458], ["O", 0.4106, 0.6139, 0.7373], ["O", 0.8898, 0.3654, 0.9881], ["Be", 0.3312, 0.8866, 0.7522], ["O", 0.9344, 0.0043, 0.7707], ["O", 0.936, 0.6002, 0.6904], ["O", 0.33, 0.3304, 0.8535], ["Be", 0.6859, 0.391, 0.7647], ["O", 0.3807, 0.8478, 0.6326], ["O", 0.2863, 0.1676, 0.5912], ["O", 0.5364, 0.0596, 0.4968], ["Be", 0.5239, 0.0849, 0.7261], ["O", 0.1035, 0.9699, 0.6072], ["O", 0.0061, 0.5073, 0.7601], ["O", 0.1589, 0.4938, 0.6774], ["O", 0.1934, 0.1711, 0.8781], ["O", 0.6194, 0.474, 0.5511], ["Be", 0.7045, 0.7666, 0.7644], ["O", 0.76, 0.0434, 0.6467], ["O", 0.4528, 0.8441, 0.7357], ["O", 0.9233, 0.853, 0.896], ["Be", 0.5437, 0.6445, 0.9112], ["La", 0.1949, 0.9354, 0.6658], ["O", 0.0919, 0.3523, 0.9184], ["O", 0.2627, 0.7744, 0.7622], ["La", 0.0034, 0.6568, 0.6313], ["La", 0.5655, 0.6667, 0.528], ["O", 0.0119, 0.9922, 0.6837], ["O", 0.7053, 0.292, 0.5148], ["O", 0.8587, 0.1345, 0.8266], ["Be", 0.6606, 0.3035, 0.9105], ["O", 0.0226, 0.7439, 0.774], ["La", 0.4743, 0.4687, 0.6133], ["La", 0.8083, 0.015, 0.8812], ["O", 0.6001, 0.7125, 0.7357], ["La", 0.2747, 0.3411, 0.7185], ["Be", 0.8513, 0.4333, 0.6154], ["O", 0.0597, 0.5316, 0.5034], ["La", 0.7774, 0.7679, 0.9394], ["O", 0.2594, 0.7486, 0.843]]}, "structure_after_r2scan": {"lattice_angstrom": [[12.272, 0.0, 0.0], [0.0, 12.272, 0.0], [0.0, 0.0, 33.545]], "sites_fractional": [["Ga", 0.0237, 0.005, 0.4571], ["Ga", 0.2087, 0.2203, 0.454], ["Ga", 0.9861, 0.4793, 0.4565], ["Ga", 0.2798, 0.778, 0.4588], ["Ga", 0.4879, 0.9849, 0.4559], ["Ga", 0.7698, 0.3023, 0.4656], ["Ga", 0.524, 0.5234, 0.4484], ["Ga", 0.7263, 0.7355, 0.4564], ["Sb", 0.1186, 0.3713, 0.409], ["Sb", 0.3709, 0.1246, 0.4127], ["Sb", 0.1335, 0.8744, 0.4099], ["Sb", 0.372, 0.6303, 0.4103], ["Sb", 0.6343, 0.3768, 0.4101], ["Sb", 0.8676, 0.127, 0.4212], ["Sb", 0.6258, 0.8776, 0.4104], ["Sb", 0.8768, 0.6279, 0.4139], ["Ga", 0.9898, 0.2415, 0.3674], ["Ga", 0.2531, 0.0019, 0.3646], ["Ga", 0.0019, 0.7504, 0.3663], ["Ga", 0.2488, 0.4998, 0.3658], ["Ga", 0.4996, 0.2486, 0.367], ["Ga", 0.7539, 0.0061, 0.3678], ["Ga", 0.5002, 0.7522, 0.3653], ["Ga", 0.7552, 0.5041, 0.3652], ["Sb", 0.125, 0.125, 0.3201], ["Sb", 0.375, 0.375, 0.3201], ["Sb", 0.125, 0.625, 0.3201], ["Sb", 0.375, 0.875, 0.3201], ["Sb", 0.625, 0.125, 0.3201], ["Sb", 0.875, 0.375, 0.3201], ["Sb", 0.625, 0.625, 0.3201], ["Sb", 0.875, 0.875, 0.3201], ["Ga", 0.0, 0.0, 0.2744], ["Ga", 0.25, 0.25, 0.2744], ["Ga", 0.0, 0.5, 0.2744], ["Ga", 0.25, 0.75, 0.2744], ["Ga", 0.5, 0.0, 0.2744], ["Ga", 0.75, 0.25, 0.2744], ["Ga", 0.5, 0.5, 0.2744], ["Ga", 0.75, 0.75, 0.2744], ["Sb", 0.125, 0.375, 0.2286], ["Sb", 0.375, 0.125, 0.2286], ["Sb", 0.125, 0.875, 0.2286], ["Sb", 0.375, 0.625, 0.2286], ["Sb", 0.625, 0.375, 0.2286], ["Sb", 0.875, 0.125, 0.2286], ["Sb", 0.625, 0.875, 0.2286], ["Sb", 0.875, 0.625, 0.2286], ["Ga", 0.0, 0.25, 0.1829], ["Ga", 0.25, 0.0, 0.1829], ["Ga", 0.0, 0.75, 0.1829], ["Ga", 0.25, 0.5, 0.1829], ["Ga", 0.5, 0.25, 0.1829], ["Ga", 0.75, 0.0, 0.1829], ["Ga", 0.5, 0.75, 0.1829], ["Ga", 0.75, 0.5, 0.1829], ["Sb", 0.125, 0.125, 0.1372], ["Sb", 0.375, 0.375, 0.1372], ["Sb", 0.125, 0.625, 0.1372], ["Sb", 0.375, 0.875, 0.1372], ["Sb", 0.625, 0.125, 0.1372], ["Sb", 0.875, 0.375, 0.1372], ["Sb", 0.625, 0.625, 0.1372], ["Sb", 0.875, 0.875, 0.1372], ["Ga", 0.9992, 0.9973, 0.0914], ["Ga", 0.2566, 0.2438, 0.091], ["Ga", 0.0022, 0.4985, 0.095], ["Ga", 0.256, 0.7454, 0.0906], ["Ga", 0.4986, 0.0006, 0.0882], ["Ga", 0.7422, 0.257, 0.0937], ["Ga", 0.5001, 0.5002, 0.0883], ["Ga", 0.745, 0.7533, 0.0903], ["Sb", 0.1275, 0.3755, 0.0509], ["Sb", 0.3803, 0.1304, 0.0387], ["Sb", 0.1294, 0.8703, 0.0453], ["Sb", 0.3729, 0.6234, 0.0391], ["Sb", 0.6348, 0.3803, 0.042], ["Sb", 0.8521, 0.1151, 0.0513], ["Sb", 0.6162, 0.8689, 0.0398], ["Sb", 0.8833, 0.6255, 0.0508], ["Ga", 0.9675, 0.2679, 0.0185], ["Ga", 0.2685, 0.9769, 0.9973], ["Ga", 0.035, 0.7065, 0.0042], ["Ga", 0.2255, 0.5062, 0.9983], ["Ga", 0.5489, 0.2267, 0.9953], ["Ga", 0.7147, 0.0194, 0.9958], ["Ga", 0.4615, 0.7782, 0.9906], ["Ga", 0.7979, 0.4859, 0.0016], ["O", 0.1264, 0.5247, 0.8548], ["O", 0.5139, 0.0867, 0.7685], ["Be", 0.7706, 0.7683, 0.5973], ["Be", 0.3093, 0.7856, 0.8018], ["O", 0.5888, 0.8962, 0.6728], ["La", 0.9629, 0.4331, 0.6877], ["O", 0.7841, 0.9773, 0.5508], ["La", 0.4218, 0.3993, 0.9099], ["O", 0.1146, 0.5967, 0.9795], ["O", 0.6177, 0.1025, 0.7008], ["O", 0.7848, 0.435, 0.6583], ["O", 0.8882, 0.3841, 0.4814], ["La", 0.3885, 0.1695, 0.5346], ["La", 0.8981, 0.2859, 0.9245], ["O", 0.018, 0.1887, 0.9749], ["O", 0.5606, 0.2992, 0.8699], ["O", 0.2218, 0.7323, 0.5065], ["La", 0.4562, 0.2683, 0.8004], ["Be", 0.0104, 0.7975, 0.9221], ["Be", 0.3066, 0.2162, 0.8714], ["O", 0.7238, 0.1928, 0.9056], ["La", 0.5227, 0.9189, 0.812], ["La", 0.7248, 0.6002, 0.699], ["La", 0.8946, 0.8592, 0.7337], ["O", 0.4604, 0.4791, 0.7986], ["O", 0.0979, 0.6957, 0.5753], ["O", 0.9445, 0.49, 0.6107], ["La", 0.2761, 0.8707, 0.9021], ["O", 0.9183, 0.3897, 0.8584], ["O", 0.3978, 0.587, 0.5603], ["O", 0.0173, 0.9219, 0.5037], ["La", 0.9738, 0.3814, 0.5495], ["O", 0.4046, 0.0998, 0.6964], ["Be", 0.5783, 0.8578, 0.7204], ["O", 0.4408, 0.8199, 0.55], ["Be", 0.4633, 0.7177, 0.7572], ["O", 0.3531, 0.8705, 0.9732], ["Be", 0.289, 0.1084, 0.7184], ["La", 0.5076, 0.9202, 0.605], ["La", 0.2808, 0.7249, 0.5807], ["Be", 0.7172, 0.518, 0.9213], ["O", 0.6784, 0.901, 0.7492], ["O", 0.6155, 0.6341, 0.4685], ["La", 0.0563, 0.8063, 0.8415], ["O", 0.6447, 0.4344, 0.7232], ["O", 0.3102, 0.9905, 0.5361], ["O", 0.564, 0.632, 0.6468], ["O", 0.9158, 0.6652, 0.8704], ["O", 0.3933, 0.8732, 0.4749], ["O", 0.3583, 0.215, 0.9158], ["La", 0.52, 0.1138, 0.8976], ["O", 0.6575, 0.765, 0.8125], ["La", 0.5803, 0.6059, 0.8288], ["O", 0.1922, 0.0184, 0.9516], ["La", 0.7478, 0.317, 0.8408], ["O", 0.7242, 0.3997, 0.9101], ["O", 0.665, 0.8793, 0.9034], ["O", 0.4395, 0.3887, 0.7297], ["O", 0.8709, 0.7888, 0.5728], ["O", 0.3164, 0.5957, 0.6391], ["O", 0.7198, 0.4853, 0.7978], ["O", 0.1185, 0.7551, 0.9083], ["Be", 0.5066, 0.4229, 0.5316], ["O", 0.6321, 0.0533, 0.8414], ["O", 0.4348, 0.3503, 0.559], ["O", 0.2028, 0.1667, 0.6839], ["O", 0.7704, 0.7108, 0.6387], ["La", 0.7323, 0.2473, 0.6706], ["Be", 0.8085, 0.8586, 0.5389], ["La", 0.1927, 0.242, 0.9482], ["La", 0.2938, 0.561, 0.828], ["O", 0.9595, 0.7703, 0.9624], ["O", 0.1984, 0.472, 0.7717], ["O", 0.7902, 0.7071, 0.7532], ["O", 0.263, 0.2811, 0.4997], ["La", 0.2303, 0.0698, 0.8044], ["Be", 0.4401, 0.498, 0.7537], ["O", 0.1168, 0.1157, 0.4745], ["O", 0.1078, 0.7671, 0.6744], ["O", 0.7931, 0.5644, 0.9541], ["Be", 0.0954, 0.0827, 0.8795], ["O", 0.1406, 0.9721, 0.8629], ["O", 0.2816, 0.4193, 0.9591], ["O", 0.9839, 0.1061, 0.9004], ["O", 0.0517, 0.1579, 0.7997], ["Be", 0.6521, 0.0111, 0.6712], ["Be", 0.2476, 0.4947, 0.6502], ["O", 0.955, 0.2248, 0.656], ["O", 0.5168, 0.1063, 0.5892], ["O", 0.379, 0.1361, 0.8439], ["O", 0.3072, 0.3793, 0.6449], ["La", 0.0285, 0.7295, 0.5163], ["O", 0.2969, 0.1964, 0.7579], ["La", 0.0381, 0.5554, 0.9106], ["Be", 0.6471, 0.7055, 0.6279], ["Be", 0.7003, 0.3846, 0.5486], ["La", 0.4157, 0.7211, 0.6805], ["La", 0.994, 0.0024, 0.9606], ["O", 0.6435, 0.7715, 0.5883], ["O", 0.7595, 0.7807, 0.5066], ["La", 0.7117, 0.1, 0.769], ["O", 0.8248, 0.2123, 0.7266], ["O", 0.4403, 0.5884, 0.8857], ["O", 0.4307, 0.7203, 0.803], ["Be", 0.9398, 0.1055, 0.8036], ["O", 0.4582, 0.4683, 0.4931], ["O", 0.3331, 0.9135, 0.8003], ["O", 0.2435, 0.9902, 0.7324], ["La", 0.2636, 0.4618, 0.5216], ["O", 0.5453, 0.3349, 0.6611], ["Be", 0.0831, 0.4341, 0.7611], ["La", 0.9165, 0.0548, 0.6195], ["O", 0.8096, 0.9857, 0.9561], ["O", 0.6442, 0.2884, 0.7822], ["O", 0.1532, 0.4016, 0.57], ["La", 0.0047, 0.15, 0.7228], ["La", 0.4128, 0.2002, 0.6408], ["O", 0.6459, 0.6079, 0.9009], ["La", 0.1284, 0.047, 0.5444], ["O", 0.0682, 0.3299, 0.7364], ["O", 0.5982, 0.0951, 0.9759], ["Be", 0.3797, 0.8977, 0.5207], ["O", 0.5161, 0.7489, 0.9384], ["O", 0.0157, 0.1925, 0.5711], ["La", 0.0941, 0.333, 0.8432], ["La", 0.8792, 0.5991, 0.804], ["O", 0.4581, 0.9171, 0.8875], ["Be", 0.5421, 0.3837, 0.7038], ["La", 0.6731, 0.1112, 0.544], ["Be", 0.5461, 0.8529, 0.9102], ["La", 0.1383, 0.2655, 0.6203], ["La", 0.1229, 0.657, 0.7307], ["O", 0.7882, 0.371, 0.5803], ["O", 0.5536, 0.2985, 0.9473], ["O", 0.4091, 0.6082, 0.7356], ["O", 0.8846, 0.3679, 0.989], ["Be", 0.3168, 0.8903, 0.751], ["O", 0.911, 0.0114, 0.7729], ["O", 0.9273, 0.6178, 0.6916], ["O", 0.3081, 0.3457, 0.8539], ["Be", 0.6677, 0.4049, 0.7667], ["O", 0.347, 0.8511, 0.6324], ["O", 0.2736, 0.1647, 0.592], ["O", 0.5356, 0.0544, 0.5018], ["Be", 0.5055, 0.089, 0.723], ["O", 0.0839, 0.975, 0.6059], ["O", 0.9883, 0.5106, 0.7606], ["O", 0.1458, 0.4901, 0.6768], ["O", 0.1781, 0.1793, 0.8748], ["O", 0.6097, 0.474, 0.5518], ["Be", 0.6826, 0.7719, 0.7659], ["O", 0.7304, 0.0575, 0.6386], ["O", 0.4428, 0.8506, 0.7358], ["O", 0.9361, 0.8758, 0.8982], ["Be", 0.5268, 0.6446, 0.9117], ["La", 0.1732, 0.9395, 0.6653], ["O", 0.0731, 0.3592, 0.9157], ["O", 0.2524, 0.773, 0.756], ["La", 0.9775, 0.6822, 0.629], ["La", 0.5601, 0.6692, 0.5332], ["O", 0.9776, 0.9832, 0.6838], ["O", 0.6979, 0.2906, 0.5148], ["O", 0.8402, 0.1499, 0.826], ["Be", 0.645, 0.2999, 0.9135], ["O", 0.0012, 0.7516, 0.7771], ["La", 0.4659, 0.476, 0.6144], ["La", 0.7923, 0.0263, 0.8809], ["O", 0.5873, 0.7213, 0.735], ["La", 0.2552, 0.3441, 0.7178], ["Be", 0.8289, 0.4405, 0.6156], ["O", 0.0558, 0.5272, 0.5022], ["La", 0.7862, 0.7518, 0.9229], ["O", 0.2387, 0.7484, 0.8392]]}, "definitions": "The barrier for holes is the channel's valence edge less the insulator's, and that for electrons is the insulator's conduction edge less the channel's. By our own rule, the glass's valence edge passes over one filled level for every 20 anions, which in oxides usually puts it 0.2 to 0.7 eV under the highest, and with nitrogen can put it further. Its conduction edge passes over up to as many empty levels that are spread over fewer than ten atoms.", "run_times": ["r²SCAN and HSE06 on the channel's crystal in our DFT code (8 atoms): 64 s on 16 vCPUs (AMD EPYC).", "melt, quench and vibrations of the glass with PET-MAD, 6 runs (108 atoms): 2,262 to 2,686 s each on 4 vCPUs (AMD EPYC).", "r²SCAN relaxation of the glass in our DFT code, 6 runs (108 atoms): 210 to 685 s each on 16 vCPUs (AMD EPYC, Intel Xeon).", "levels of the glass in our DFT code, once with HSE06 and twice with dielectric-dependent PBE0, 6 runs (108 atoms): 259 to 440 s each on 16 vCPUs (AMD EPYC, Intel Xeon).", "melt and quench of the insulator on the channel with PET-MAD, 10 runs (261 atoms): 634 to 1,539 s each on 16 vCPUs (AMD EPYC, Intel Xeon).", "r²SCAN relaxation of the stack in our DFT code, 10 runs (261 atoms): 400 to 1,445 s each on 16 vCPUs (AMD EPYC, Intel Xeon)."]}